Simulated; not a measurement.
{"formula": "CsKCaI4", "space_group": "I4mm", "property": "band gap", "method": {"name": "HSE06, without phonons or spin–orbit coupling, but for the values that name the coupling", "program": "dft"}, "notes": ["The change that spin–orbit coupling makes to the gap is from HSE06 made self-consistent with it.", "Coordinates of k are in the reciprocal axes of the conventional cell."], "values": {"band_gap_eV": 4.64, "gap_type": "indirect", "valence_top_at": "zone-boundary point k = (0.5, 0.5, 0)", "conduction_bottom_at": "Γ", "least_direct_gap_eV": 4.82, "least_direct_gap_at": "Γ", "band_gap_with_spin_orbit_eV": 4.47, "least_direct_gap_with_spin_orbit_eV": 4.5}, "structure": {"cell": {"a": 6.035, "c": 18.432}, "sites": [["Cs", "2a", 0, 0, 0], ["K", "2a", 0, 0, 0.275], ["Ca", "2a", 0, 0, 0.6349], ["I", "2a", 0, 0, 0.4664], ["I", "2a", 0, 0, 0.8023], ["I", "4b", 0, 0.5, 0.1423]], "relaxed_in": "r²SCAN+rVV10", "starting_structure": "a calculated one from the Alexandria database"}, "ground_state": {"method": "r²SCAN+rVV10", "program": "dft", "energy_above_hull_meV_per_atom": 71, "band_gap_eV": 4.01, "band_gap_with_spin_orbit_eV": 3.86, "magnetic_order": "none"}, "notes_on_the_results": {"on_the_method": {"known_error": "In our tests on ten ionic halides to which it gave 4 to 6 eV, HSE06 was 1.1 to 2.6 eV narrower than the measured band gap."}}, "run_times": {"this_property": ["HSE06 single point with band energies, 2 runs (7 atoms): 11 s (16 k-points, bands at 1 k-point) and 31 s (3×3×3 k-mesh, bands at 5 k-points) on 16 vCPUs (Intel Xeon).", "HSE06+SOC single point with band energies (7 atoms, 16 k-points, bands at 1 k-point): 66 s on 16 vCPUs (Intel Xeon).", "Together these used 29 vCPU-minutes."]}}